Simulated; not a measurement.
{"formula": "GaAlV2O6", "space_group": "R3", "property": "effective masses", "method": {"name": "r²SCAN+U without spin–orbit coupling or phonons, as the bare bands' conductivity masses, averaged over each edge's carriers at 300 K", "program": "The DFT code and BoltzTraP2 26.3.1"}, "notes": ["A carrier's mass is the harmonic mean over directions.", "The distance to the next band is the least at one k-point, among the states within 0.1 eV of the edge.", "A density-of-states mass is that of one band with both spins which would hold as many carriers.", "The moments are held in their order, which a real crystal may have lost at 300 K. Another order, even of nearly the same energy, can halve or double a heavy mass.", "These masses can depend strongly on the U, and with the same U two codes differed by a quarter in one of our tests. Real carriers in such a crystal may hop as small polarons, which are left out.", "Coordinates of k are in the reciprocal axes of the conventional cell.", "The remaining notes are on the crystal's structure and ground state.", "In our tests on oxides, the gap in r²SCAN with a U missed measured ones by 0.5 eV on average, and was about as often too wide as too narrow.", "r²SCAN+U can choose the wrong magnetic order, or give one to a crystal that really has none."], "caution": "Some of these results are doubtful; see the notes after them.", "structure": {"cell": {"a": 4.989, "c": 13.447}, "sites": [["Ga", "3a", 0, 0, 0], ["Al", "3a", 0, 0, 0.4948], ["V", "3a", 0, 0, 0.2885], ["V", "3a", 0, 0, 0.7922], ["O", "9b", 0.0339, 0.3472, 0.5589], ["O", "9b", 0.0414, 0.678, 0.062]], "relaxed_in": "r²SCAN+U (U = 1 eV on V)", "starting_structure": "a calculated one from the Alexandria database"}, "values": {"electron_mass_mₑ": 6.7, "electron_masses_by_direction_mₑ": {"in the ab plane": 6.9, "along c": 6.4}, "electron_density_of_states_mass_mₑ": 3.6, "effective_density_of_conduction_states_at_300_K_per_cm3": 1.7e+20, "conduction_bottom_at": "Γ", "distance_to_the_next_conduction_band_of_its_spin_eV": 0.1, "distance_to_the_conduction_bottom_of_the_other_spin_eV": 1.19, "hole_mass_mₑ": 7.0, "hole_masses_by_direction_mₑ": {"in the ab plane": 6.7, "along c": 7.6}, "hole_density_of_states_mass_mₑ": 6.3, "effective_density_of_valence_states_at_300_K_per_cm3": 3.9e+20, "valence_top_at": "near k = (0, 0, 0.67)", "distance_to_the_next_valence_band_of_its_spin_eV": 0.0, "distance_to_the_valence_top_of_the_other_spin_eV": 2.4}, "ground_state": {"method": "r²SCAN+U", "program": "dft", "energy_above_hull_meV_per_atom": 48, "magnetic_order": "ferromagnetic"}, "notes_on_the_results": {"notes": ["The gap of these bands, 1.30 eV, is well under HSE06's, 2.89, but HSE06 can overstate the gaps of such compounds, so either may be the nearer."], "on_the_method": {"known_error": "We have no test on magnets or on bands as narrow as its electrons' and holes', whose masses depend strongly on the functional and the U, and whose real carriers often hop as small polarons."}}, "run_times": {"this_property": ["r²SCAN+U single point with band energies, 6 runs (10 atoms, 8×8×8 k-mesh, spin-polarised): from 11 s (bands at 3 k-points) to 29 s (bands at 320 k-points) on 16 vCPUs (AMD EPYC), summing to 1.8 min.", "BoltzTraP2, band interpolation and Boltzmann transport (10 atoms, 6 bands, 300 irreducible k-points): 14 s on 4 vCPUs (AMD EPYC).", "Together these used 29 vCPU-minutes."]}}